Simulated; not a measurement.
{"formula": "Ca2AlSi3", "space_group": "Imm2", "property": "optical response and colour of a metal", "method": {"name": "r²SCAN", "program": "dft", "known_error": "In our tests on 21 metals, its reflectance near 633 nm missed the measured one by 4 percentage points in the median, but by 19 to 28 in copper, TiN and AuAl₂, and in an earlier test by 38 in VN."}, "notes": ["The spectrum is that of independent particles, without local fields or spin–orbit coupling. The free electrons' damping isn't calculated, but taken as 0.1 eV. The transitions between bands are smeared by 0.1 eV, and their lifetimes, which would smooth peaks and dips, are left out.", "A reflectance is a flat surface's at normal incidence, and the colour is that of its mirror reflection in daylight. They and ε are means over polarisations. The film is free-standing and has that mean ε, and the sunlight is AM1.5G. The sphere is far smaller than the wavelength, and a value for a range is a mean over photon energy. The dip is the lowest clear local minimum from 390 to 750 nm, and its place is only rough.", "The lowest plasmon is taken as the first energy at which ε₁ rises through zero with an ε₂ under 2, or under 5 if that zero is sharp. The strongest peak of energy loss can lie far higher. Over 8 eV ε₁ often grazes zero, so the plasmon can be many eV wide, and another zero could have counted. Its energy hasn't been tested against measurement."], "structure": {"cell": {"a": 4.154, "b": 4.273, "c": 14.193}, "sites": [["Ca", "2a", 0, 0, 0], ["Ca", "2b", 0, 0.5, 0.2614], ["Al", "2a", 0, 0, 0.5899], ["Si", "2a", 0, 0, 0.4208], ["Si", "2b", 0, 0.5, 0.6745], ["Si", "2b", 0, 0.5, 0.8372]], "relaxed_in": "r²SCAN", "starting_structure": "a calculated one from the Alexandria database"}, "values": {"unscreened_plasma_energy_of_free_electrons_eV": 4.13, "least_unscreened_plasma_energy_over_polarisations_eV": 3.28, "polarisation_of_plasmon_and_onset": "along a", "lowest_plasmon_eV": 14.47, "interband_onset_eV": null, "reflectance_percent": {"450 nm": 39, "550 nm": 39, "633 nm": 45, "650 nm": 46}, "permittivity_at_633_nm": {"ε1": -0.19, "ε2": 11}, "dip_in_reflectance": {"wavelength_nm": 510, "reflectance_percent": 37}, "interband_ε2": {"0.5 eV": 24, "0.75 eV": 26, "1 eV": 27, "1.25 eV": 25, "1.5 eV": 16, "2 eV": 10, "3 eV": 12, "5 eV": 7.8}, "plasmonic_quality_−ε1/ε2_at_633_nm": 0.02, "colour_CIELAB": {"L*": 69, "a*": 5, "b*": 1, "C*": 6}, "sunlight_absorbed_by_an_opaque_piece_percent": 48, "daylight_through_a_10_nm_film_percent": 41, "width_of_hyperbolic_range_eV": 0.08, "absorption_of_a_small_sphere_in_water_um2_per_um3": {"400 to 700 nm": 17, "700 to 1350 nm": 7.6}, "mean_interband_ε2_from_800_to_2500_nm": 24}, "ground_state": {"method": "r²SCAN", "program": "dft", "energy_above_hull_meV_per_atom": 39, "magnetic_order": "none"}, "notes_on_the_results": {"notes": ["The free electrons' plasma energy is 4.13 eV (5.3 along a, 3.5 along b and 3.3 along c). The plasmon is given for light polarised along a, where the crystal conducts best. That polarisation's ε₁ first rises through zero at 2.43 eV, but with an ε₂ of 6.8 that is too damped to count as a plasmon. The lowest zero that is sharp, or has little loss, is the plasmon at 14.47 eV.", "Up to 8 eV, the mean ε₂ of the transitions between bands has local peaks of 28 at 1.0 eV and 15 at 3.6 eV. For light polarised along a, the ε₂ of the transitions between bands is already over 1 at 0.3 eV, the lowest energy that is looked at, so no onset is given. A clear window, in which it stays under 1 just above the plasmon, is looked for only where the plasmon lies under 5 eV.", "At 633 nm, by axis, ε is −5.7 + 10i along a, 3.1 + 7.5i along b and 2.0 + 15i along c. Depending on the polarisation, it reflects 57% along a, 32% along b and 47% along c, a contrast of 25 points.", "Between 0.5 and 5 eV, a small sphere of it in water absorbs with its most prominent peak at 2.24 eV, where its cross-section for each volume is 19 μm² per μm³ and ε is −2.0 + 7.5i for the polarisation that absorbs most. By 5 eV that cross-section has risen further, to 66. The sphere's plasmon needs ε₁ near −3.5 and a small ε₂.", "From 0.61 eV to 0.69 eV the crystal is hyperbolic: ε₁ is negative for one polarisation and positive for another, and in both larger in size than ε₂. The loss matters least at 0.64 eV, where ε is −45 + 38i along a, −19 + 28i along b and 23 + 20i along c. Its lower end is set by the positive ε₁, and just beyond it ε is 18 + 18i along c. Its upper end is set by the negative ε₁, and just beyond it ε is −36 + 37i along a."]}, "run_times": {"this_property": ["r²SCAN single point with independent-particle optics (6 atoms, 480 k-points, 240-point k-mesh for the optics, 65 bands, k·p interpolation between the k-points): 56 s on 4 vCPUs (AMD EPYC)."]}}